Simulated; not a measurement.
{"formula": "RbHgBrCl2", "space_group": "Cmcm", "property": "orbital make-up of the electronic states", "method": {"name": "r²SCAN+rVV10, with Löwdin's projections of the states", "program": "our DFT code", "known_error": "In our tests on 61 crystals, our DFT code and VASP agreed within 0.05 eV on a centre and 1 point on a share nine times in ten, but another choice of orbitals often changes a share by 10 to 60% of itself, and typically moves a centre by 0.1 eV, or by 0.3 for an early metal's d and 0.7 for a metal's p."}, "notes": ["Our DFT code projects the states on free atoms' orbitals, made orthogonal by Löwdin's method, and our own script averages over energy, so counts and shares are approximate.", "A shell's centre is the mean energy of the middle 80% of its filled states, over all its element's atoms, and its marks are the means around their 10% and 90% points. Its count includes its share of the bonds, so a formally empty shell has one too.", "Energies are from the valence-band top, and states are counted down to −17 eV. A shell may have gaps between its marks, so its centre is a mean and needn't be a level. Weight in a distant band can pull a mark far out, and the centre too.", "The shares of the highest filled and the lowest empty state are means over any states that are degenerate with them. Those within 0.3 eV can differ, since a flatter band nearby can outweigh that state.", "These states are calculated without spin–orbit coupling, which would split Br 4p, Hg 5d and Rb 4p.", "The remaining notes are on the crystal's structure and ground state.", "The gap of a halide in r²SCAN+rVV10 is typically 25 to 35% too narrow, by our tests."], "caution": "Some of these results are doubtful; see the notes after them.", "structure": {"cell": {"a": 4.386, "b": 16.229, "c": 8.757}, "sites": [["Rb", "4c", 0, 0.2923, 0.25], ["Hg", "4a", 0, 0, 0], ["Br", "4c", 0, 0.5044, 0.25], ["Cl", "8f", 0, 0.1482, 0.5027]], "relaxed_in": "r²SCAN+rVV10", "starting_structure": "a calculated one from the Alexandria database"}, "values": {"filled_shells": {"Rb 4p": {"electrons_per_atom": 6.0, "centre_eV": -9.17, "lower_mark_eV": -9.3, "upper_mark_eV": -9.1}, "Hg 5d": {"electrons_per_atom": 9.9, "centre_eV": -5.63, "lower_mark_eV": -6.3, "upper_mark_eV": -4.3}, "Br 4p": {"electrons_per_atom": 5.7, "centre_eV": -0.93, "lower_mark_eV": -3.2, "upper_mark_eV": -0.3}, "Cl 3p": {"electrons_per_atom": 5.6, "centre_eV": -2.08, "lower_mark_eV": -4.2, "upper_mark_eV": -1.1}}, "shares_within_0.3_eV_of_the_valence_band_top_percent": {"Br 4p": 61, "Cl 3p": 25, "Hg 5d": 12, "the rest": 2}, "shares_within_0.3_eV_of_the_conduction_band_bottom_percent": {"Cl 3p": 28, "Hg 5d": 4, "Br 4p": 2, "the rest": 65}, "shares_of_the_highest_filled_state_percent": {"Br 4p": 48, "Cl 3p": 36, "Hg 5d": 15, "the rest": 1}, "shares_of_the_lowest_empty_state_percent": {"Cl 3p": 28, "Hg 5d": 4, "the rest": 67}}, "ground_state": {"method": "r²SCAN+rVV10", "program": "our DFT code", "energy_above_hull_meV_per_atom": 33, "magnetic_order": "none"}, "notes_on_the_results": {"notes": ["The highest energy at which Rb 4p holds most of the states is −9.05 eV, and the next band begins 2.55 eV above that.", "The rest of the states lies in shells that aren't named, such as most elements' outer s, or in no orbital, as between the atoms. At the conduction-band bottom it is so large that the named shells are a poor description. Most metals' empty p shells aren't projected on, so their neighbours' counts and shares take in part of that weight."]}, "run_times": {"this_property": ["Our DFT code, r²SCAN+rVV10 single point with density of states (10 atoms, 108 k-points, 1,183-point k-mesh for the density of states): 30 s on 16 vCPUs (Intel Xeon)."]}}